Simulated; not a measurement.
{"formula": "YbICl2", "space_group": "C2/m", "property": "refractive index and optical absorption", "method": {"name": "r²SCAN+rVV10 by independent particles, moved to HSE06's gap, without excitons, local fields, phonons or spin–orbit coupling", "program": "dft"}, "notes": ["The remaining notes are on the crystal's structure and ground state.", "r²SCAN binds trivalent Yb too weakly, by about 0.6 eV for each Yb atom beyond its usual error, and divalent YbCl₂ by 0.4, in our tests against measurement. It also puts Yb's filled 4f levels too high, which narrows the gap of a compound of divalent Yb or closes it.", "The ground state's two gaps alone don't show whether spin–orbit coupling has inverted the bands.", "Beside the open 4f shell of trivalent Ce, Eu or Yb, the gap in r²SCAN+rVV10 usually opens at the 4f levels, and was 4 to 8 times too narrow in our tests on five oxides.", "r²SCAN+rVV10 can choose the wrong magnetic order, or give one to a crystal that really has none."], "caution": "Some of these results are doubtful; see the notes after them.", "values": {"refractive_index_at_589_nm": null, "onset_of_direct_absorption_at_1_per_μm_eV": null}, "structure": {"cell": {"a": 6.756, "b": 13.177, "c": 6.345, "beta": 110.9}, "sites": [["Yb", "4g", 0, 0.1788, 0], ["I", "4i", 0.2553, 0, 0.2612], ["Cl", "8j", 0.2608, 0.3128, 0.2458]], "relaxed_in": "r²SCAN+rVV10", "starting_structure": "a guess, made by putting other elements into another crystal's structure, and relaxing or resizing it with learned potentials"}, "ground_state": {"method": "r²SCAN+rVV10", "program": "dft", "energy_above_hull_meV_per_atom": 38, "magnetic_order": "antiferromagnetic"}, "notes_on_the_results": {"notes": ["The unshifted direct gap is under 0.15 eV. The dipoles grow as one over that gap, and a shift doesn't shrink them, so the absorption near the edge can be far too high. So none of the figures in these notes is given as a value.", "Optical spectrum by independent particles, in the DFT code with r²SCAN+rVV10, without excitons, local fields, phonons or spin–orbit coupling. Every transition is moved up by 0.90 eV, which makes the least direct gap 1.01 eV, as in HSE06. That is also its band gap.", "The transition across r²SCAN+rVV10's least direct gap is forbidden or nearly so: its Kane energy 2|p|²/m is under 0.01 eV. No transition at that point up to 3.0 eV higher has a mean Kane energy of 1 eV. But absorption is strong just above that gap, from transitions at other k-points, so this one doesn't describe the edge, which is given no Kane energy.", "Averaged over polarisations, absorption reaches 1 per μm (10⁴ cm⁻¹) at 1.01 eV, which is at the band gap of 1.01 eV, and 10 per μm at 1.02 eV. At 589 nm (2.10 eV) it is 22 per μm.", "Some polarisation reaches 1 per μm at 1.01 eV, and at 1.24 eV all of them do, a spread of 0.23 eV. The first polarisation lies along b and the last at 32° from c, 90° apart.", "Up to 8 eV, the mean ε₂, smoothed by 0.1 eV, has a peak of 38 at 1.3 eV.", "With the ions held, the mean permittivity is 10.23 in the static limit, for a long-wave index of 3.20 and a birefringence of 2.640. At 589 nm the mean refractive index is 0.23 (0.18 at 53° from a, 1.44 along b and 1.83 at 32° from c), with a birefringence of 1.648. That photon's energy lies above the direct gap, so the index there is the real part of a complex one, and can change fast with the wavelength. The mean index rises by 0.4801 from 656 to 486 nm, for an Abbe number of -1.6, which doesn't count, since the crystal absorbs at or near those wavelengths.", "Sunlight (AM1.5G) offers 47.7 mA/cm² above the band gap of 1.01 eV, of which a film 500 nm thick on a mirror, with no reflection at its front, absorbs 47.6. With only the radiative loss of a perfect absorber with that gap, the film's efficiency would be 31.5%.", "The shift exceeds the gap that it corrects, so the strength of the absorption near the edge is uncertain. In a magnet one shift for all transitions is crude, and those within an ion's own shell, which colour many such crystals, are missing. Local fields would lower the index and the absorption most for light polarised perpendicular to its layers. If p, d or f levels of I form a band edge, spin–orbit coupling mixes them, which can brighten a weak or forbidden transition, though not one that parity forbids, and can shrink the spread between polarisations. r²SCAN+rVV10 misplaces the f levels of Yb, so the transitions from or to them are unreliable."], "on_the_method": {"known_error": "Our tests don't cover a spectrum that fails its checks."}}, "run_times": {"this_property": ["HSE06 single point with band energies (16 atoms, 18 k-points, bands at 8 k-points, spin-polarised): 15 min on 16 vCPUs (AMD EPYC).", "r²SCAN+rVV10 single point with independent-particle optics, 2 runs (16 atoms, 192 k-points, spin-polarised): 3.3 min (1 k-point for the optics, 42 empty bands) and 65 min (111 empty bands, k·p interpolation between the k-points) on 16 vCPUs (Intel Xeon).", "Together these used 22 vCPU-hours."]}}